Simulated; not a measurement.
{"formula": "Ba2Cu2RuO6", "space_group": "C2/m", "property": "magnetic ground state among collinear orders", "method": {"name": "r²SCAN", "program": "dft", "known_error": "On oxides and halides that come out as metals without a U in our tests, it told rightly whether a magnet has a net moment or is an antiferromagnet in 25 of 44, and gave moments to 32 of 38 that have no magnetic order. Its competing phases and elements may have used one too. Put on one zero, their energies agreed within 0.13 meV per atom in nine of ten, but about one magnetic run in fifty ended in another state."}, "notes": ["The moments are spins alone, and a site's is that within a sphere whose radius is about 0.4 of its atom's shortest bond. That holds only a third to three quarters of a 4d or 5d ion's spin.", "A label such as O2 counts that element's sites, in the structure's order.", "r²SCAN binds monovalent Cu in oxides too weakly against divalent Cu and the metal, by about 0.1 eV for each Cu atom in our test against measurement. So it makes Cu₂O unstable against CuO and Cu, though the real one is stable.", "Without a U, r²SCAN can turn an insulating oxide or halide with moments into a metal.", "r²SCAN can give a metal moments that are too large, or that the real one lacks, and can choose the wrong order."], "caution": "Some of these results are doubtful; see the notes after them.", "values": {"magnetic_order": "antiferromagnetic", "kind_of_order_is_decided_in_this_method": false, "net_moment_μB_per_formula_unit": 0.0, "site_moments_μB": {"Cu": [0.31, -0.31], "Ru": [1.34, -1.34], "O2": [0.17, -0.17]}, "list_of_orders_from_another_structure_or_filling": [{"order": "spins opposed in 2/3 of the Ru–Ru pairs at 5.87 Å and 2/3 at 6.20 Å", "energy_meV_per_magnetic_atom": -40}, {"order": "the ground state's order (spins opposed in 2/3 of the Ru–Ru pairs at 5.87 Å and 1/3 at 6.20 Å)", "energy_meV_per_magnetic_atom": -38}, {"order": "spins opposed in none of the Ru–Ru pairs at 5.87 Å and all at 6.20 Å", "energy_meV_per_magnetic_atom": -2.8}, {"order": "parallel spins", "energy_meV_per_magnetic_atom": 0}]}, "structure": {"cell": {"a": 10.31, "b": 5.784, "c": 6.425, "beta": 125.67}, "sites": [["Ba", "4i", 0.2295, 0, 0.6715], ["Cu", "4i", 0.4093, 0, 0.2473], ["Ru", "2a", 0, 0, 0], ["O", "4i", 0.2323, 0, 0.2501], ["O", "8j", 0.0001, 0.2309, 0.7746]], "relaxed_in": "r²SCAN", "starting_structure": "a calculated one from the Alexandria database"}, "ground_state": {"method": "r²SCAN", "program": "dft", "energy_above_hull_meV_per_atom": 87}, "notes_on_the_results": {"notes": ["By their coarse meshes of k-points, the list's energies can be several meV off.", "The runs in the list of orders had another structure, spin state or filling of the orbitals than the ground state, so their energies don't measure the coupling of its spins.", "The crystal's relaxation began in space group R-3m with 11 atoms in the primitive cell, and didn't keep that symmetry.", "The magnetic order is undecided, since the states that were compared may fill their orbitals differently. The values are for the one that ends lowest. Spins are parallel out to 5.78 Å, and opposed in all of the Ru–Ru pairs at 5.91 Å and in none at 6.13 Å. The pairs that O bridges at over 140° are Cu–O–Ru at 3.67 Å (147°), all parallel.", "This is the lowest state found from 15 collinear starts. The list's distances and energies, per Ru, are from rougher runs with fewer k-points, on the structure to which parallel spins first relaxed. With the two compared states relaxed and with the full k-points, this state lies 22 meV per Ru below parallel spins. The order that is lowest in the list has no final run to set against this one, so the pattern of the opposed spins is in doubt. The list leaves out further states, from −30 up.", "This order drops a symmetry axis through the Ru ions, whose partly filled d level can then take a filling of its orbitals that parallel spins may have missed. So its difference from parallel spins may not be a coupling of the spins, and the order is in doubt.", "Parallel spins gain 30 meV per Ru on leaving the crystal's symmetry, under which the electrons share a degenerate level's orbitals equally. That comes from filling some of those orbitals rather than others, together with the distortion, and mostly from the filling if the atoms hardly move. The comparison of the orders allows for it.", "The ground state leaves out spin–orbit coupling, which is strong on Ru, and can change or remove the moments, and with them the order and any gap."]}}